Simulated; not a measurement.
{"title": "GaCl₃(g) → GaCl₂* + Cl*, at two bonded surface atoms (bare Ga and bare P) on GaP(110)", "sort": "dissociative adsorption", "process": "epitaxy on GaP from the vapour, or its doping, pretreatment or contamination", "equation": "GaCl₃(g) → GaCl₂* + Cl*", "surface": "GaP(110): unreconstructed, and the face of cleavage rather than the usual one of growth. It is clean. The site is two bonded surface atoms (Ga and P), which are bare. In the equation, * marks a group on the surface.", "molecules": ["gallium trichloride"], "series": [{"series": "dissociative adsorption, as the reaction changes (crystal: GaP; face: (110); cover of the other sites: none; at two bonded surface atoms (bare Ga and bare P))", "what_changes": "the reaction", "here": "GaCl₃(g) → GaCl₂* + Cl*"}, {"series": "dissociative adsorption, as the crystal changes (reaction: GaCl₃(g) → GaCl₂* + Cl*; face: (110); cover of the other sites: none; site: two bonded surface atoms)", "what_changes": "the crystal", "here": "GaP, at two bonded surface atoms (bare Ga and bare P)"}, {"series": "dissociative adsorption, as the face changes (reaction: GaCl₃(g) → GaCl₂* + Cl*; crystal: GaP; cover of the other sites: none)", "what_changes": "the face", "here": "(110), at two bonded surface atoms (bare Ga and bare P)"}], "method": {"slab": "The slab has 5 atomic layers, and was built at the bulk's r²SCAN+rVV10 lattice constants. Its lowest layer is held, as is the underside's ending of H. The top's reconstruction and cover were chosen, and weren't tested against others. For this record DFT relaxed all but the 24 held atoms of the slab's 72 (Ga₃₀P₃₀H₁₂), in a periodic cell of 11.53 by 10.87 Å at 90° (1.25 nm²) that is 25 Å high. Any DFT that went into making the slab beforehand, as for its lattice constants, was done in our DFT code, another plane-wave PAW code.", "dft": "Plane-wave PAW DFT in VASP 6.6.1, with a cutoff of 500 eV, a 2×2 mesh of k-points shifted from Γ by 0.5 and 0.5 of a step, Gaussian smearing of 0.02 eV and a dipole correction. Each gas is one molecule in a box, at the same cutoff. The PAW datasets are VASP's Cl_h, Ga_d, H_GW and P_h, whose projectors are applied in real space on slabs. Structures were converged on r²SCAN+rVV10's own forces, to 0.03 eV/Å unless a doubt says otherwise, by our optimiser, in which a learned potential only chooses the next point. Each energy is then a single point from a fresh start, with its total moment held at a whole number. Where a closed shell on a slab had orbitals that polarise easily, or a narrow gap, a start with opposed moments was tried too, and a triplet if that won, if the gap was narrow or, in r²SCAN+rVV10, if one atom had filled and empty levels close together. A molecule with a small gap was tried at other total moments. Other methods began from r²SCAN+rVV10's moments, and on a slab kept an open shell's total. The lowest state is given, and that search can miss a lower one. The values in HSE06-D3(BJ), rev-vdW-DF2 and RPBE are such single points on r²SCAN+rVV10's structures, and not those methods' own minima or saddles. RPBE has no dispersion term, so can put a state that dispersion binds, as it does a large adsorbed molecule, far too high. Short launches in RPBE start each run, seed its spins, and print the charges of r²SCAN+rVV10's orbitals, which they then hold still. Their energies and forces, of which VASP can warn, aren't used.", "search": "Paths were searched with the potential PET-MAD (PET-MAD-S 1.6, learned from r²SCAN without spin), with D3(BJ) added. From 2 choices of reacting atoms it relaxed 106 poses with the bonds half made, tried to climb from 16 of them to saddles, and drove the bonds from 10 other starts, and found 16 paths, repeats included. The choices were of these sorts: GaCl₂ goes to the Ga atom and Cl to the P atom; GaCl₂ goes to the P atom and Cl to the Ga atom. One of the lowest paths was then tried in DFT. Each saddle has a negative curvature in DFT, and was followed down on both sides. A lower path, or another reaction altogether, may exist. Any barrier between the gas and the path's start wasn't searched for in DFT.", "zero_point_terms": "They are harmonic, from the vibrations of 10 atoms at and around the reacting bonds, with all the others held. Each is for r²SCAN+rVV10's own states, and needn't suit a method whose value is between others. DFT's are from central differences of 0.03 Å, which soften the turning of an X–H, so that a free H₂'s or HF's reads up to about 200i cm⁻¹. "}, "known_errors": ["This sort of step missed our check against measurements. Against 3 measured activation energies of hydrides' and HCl's sticking on Si(001) and Ge(001), with zero-point terms added and the lowest of our mechanisms for each, r²SCAN+rVV10 was off by 0.33 eV on average (98% of their mean size), and too low in each. On the same structures the error was 0.26 eV (77%) in HSE06-D3(BJ), 0.21 eV (62%) in rev-vdW-DF2, 0.19 eV (57%) in RPBE. An apparent activation energy of sticking is only a rough measure of the saddle's energy from the gas. These checks, and any counts of repeated searches, are from calculations in our DFT code, another code. On our DFT code's structures for 81 cases, VASP's barriers and energies differed from that code's by a mean 0.016 eV in r²SCAN+rVV10 (1.4% of their mean size), by 0.009 eV or less in HSE06-D3(BJ) and RPBE (under 1%), and by 0.031 eV in rev-vdW-DF2 (3%). In the 38 quickest of 64 cases that were repeated whole, r²SCAN+rVV10's values differed by a median 0.013 eV (1%). But three of those searches ended with another path or site, and had values up to fourfold, or 1.5 eV, apart.", "In 94 random steps of this kind, a second search with two to four times the tries found a path more than 0.1 eV lower, or one with no barrier, in 6, where barriers averaged 1.0 eV. Six slower ones hadn't ended, and neither search can find a mechanism that wasn't among its routes.", "In our DFT code, a finer k-mesh moved barriers and reaction energies by under 0.01 eV on average (under 1%), and by 0.17 eV at most.", "Energies are electronic ones, extrapolated to no smearing, with no zero-point, thermal or entropy terms and no spin–orbit coupling. They hold for this slab and coverage, and the slab's size wasn't varied for this case."], "reacting_bonds": {"site_and_mechanism": "GaCl₂ goes to the P atom and Cl to the Ga atom", "bonds_to_form": ["Ga73–P2", "Cl74–Ga5"], "bonds_to_break": ["Ga73–Cl74"]}, "outcome": "One saddle was found on the path.", "values": [{"quantity": "barrier", "definition": "The energy of the saddle less that of the path's start.", "eV": {"r²SCAN+rVV10": 0.83, "HSE06-D3(BJ)": 0.78, "rev-vdW-DF2": 0.75, "RPBE": 0.61}, "agreement": "The slab's 3 methods with dispersion span 0.08 eV, or 10% of r²SCAN+rVV10's value.", "zero_point_term_to_add_eV": {"r²SCAN+rVV10": -0.01}}, {"quantity": "saddle's energy from the gas", "definition": "The energy of the saddle less that of the reactants apart. It's negative where the saddle lies below the gas's level.", "eV": {"r²SCAN+rVV10": -1.67, "HSE06-D3(BJ)": -1.89, "rev-vdW-DF2": -1.51, "RPBE": -0.51}, "agreement": "The slab's 3 methods with dispersion agree on the sign, and span 0.38 eV, or 23% of r²SCAN+rVV10's value. RPBE, without dispersion, has the same sign as r²SCAN+rVV10.", "zero_point_term_to_add_eV": {"r²SCAN+rVV10": 0.02}}, {"quantity": "reverse barrier", "definition": "The energy of the saddle less that of the path's end.", "eV": {"r²SCAN+rVV10": 0.19, "HSE06-D3(BJ)": 0.21, "rev-vdW-DF2": 0.18, "RPBE": -0.08}, "agreement": "The slab's 3 methods with dispersion span 0.03 eV, or 16% of r²SCAN+rVV10's value. RPBE, without dispersion, has the opposite sign to r²SCAN+rVV10.", "zero_point_term_to_add_eV": {"r²SCAN+rVV10": 0.0}}, {"quantity": "largest rise", "definition": "Each method's own largest rise from one state to a later one, between the reactants and the products, among the states that it calculated. In r²SCAN+rVV10 it's from the path's start to the saddle.", "eV": {"r²SCAN+rVV10": 0.83, "HSE06-D3(BJ)": 0.78, "rev-vdW-DF2": 0.75, "RPBE": 0.69}, "agreement": "The slab's 3 methods with dispersion span 0.08 eV, or 10% of r²SCAN+rVV10's value.", "zero_point_term_to_add_eV": {"r²SCAN+rVV10": -0.01}}, {"quantity": "adsorption energy", "definition": "The energy of the path's start less that of the reactants apart. It's negative where the gas binds, before it reacts. Only places near the reacting sites were searched.", "eV": {"r²SCAN+rVV10": -2.49, "HSE06-D3(BJ)": -2.67, "rev-vdW-DF2": -2.26, "RPBE": -1.13}, "agreement": "The slab's 3 methods with dispersion agree on the sign, and span 0.41 eV, or 16% of r²SCAN+rVV10's value. RPBE, without dispersion, has the same sign as r²SCAN+rVV10.", "zero_point_term_to_add_eV": {"r²SCAN+rVV10": 0.03}}, {"quantity": "reaction energy", "definition": "The energy of the path's end less that of the reactants apart. It's negative where the step releases energy. The product is the minimum in which this path ends, and may not be the lowest.", "eV": {"r²SCAN+rVV10": -1.86, "HSE06-D3(BJ)": -2.1, "rev-vdW-DF2": -1.7, "RPBE": -0.44}, "agreement": "The slab's 3 methods with dispersion agree on the sign, and span 0.40 eV, or 22% of r²SCAN+rVV10's value. RPBE, without dispersion, has the same sign as r²SCAN+rVV10.", "zero_point_term_to_add_eV": {"r²SCAN+rVV10": 0.02}}], "rate_constants": {"about": "log₁₀ of rates in s⁻¹ over one saddle at one site, by harmonic transition-state theory. Each takes its method's energies, and r²SCAN+rVV10's quantum vibrations of the atoms that the zero-point terms cover, with those under 50 cm⁻¹ raised to that. The spread is that of the methods with dispersion. It isn't the whole error, since tunnelling, other paths, anharmonic motion and the other atoms' entropy are left out. None is given where a barrier is too low for the theory, or from a molecule that the method binds by under 3kT. They haven't been checked against measurements, and aren't rates of growth or etching.", "tables": [{"of": "From the path's start over the saddle. The molecule can desorb instead, so this doesn't rank gases by how readily they react.", "rates": [{"celsius": 400, "log10_per_second": {"r²SCAN+rVV10": 6.8, "HSE06-D3(BJ)": 7.2, "rev-vdW-DF2": 7.4, "RPBE": 8.5}, "spread_in_decades": 0.6}, {"celsius": 550, "log10_per_second": {"r²SCAN+rVV10": 8.0, "HSE06-D3(BJ)": 8.3, "rev-vdW-DF2": 8.5, "RPBE": 9.3}, "spread_in_decades": 0.5}, {"celsius": 700, "log10_per_second": {"r²SCAN+rVV10": 8.8, "HSE06-D3(BJ)": 9.0, "rev-vdW-DF2": 9.2, "RPBE": 9.9}, "spread_in_decades": 0.4}]}, {"of": "Backwards from the path's end over the saddle.", "rates": [{"celsius": 400, "log10_per_second": {"r²SCAN+rVV10": 11.0, "HSE06-D3(BJ)": 10.9, "rev-vdW-DF2": 11.1, "RPBE": null}, "spread_in_decades": 0.2}, {"celsius": 550, "log10_per_second": {"r²SCAN+rVV10": 11.3, "HSE06-D3(BJ)": 11.2, "rev-vdW-DF2": 11.3, "RPBE": null}, "spread_in_decades": 0.1}, {"celsius": 700, "log10_per_second": {"r²SCAN+rVV10": 11.5, "HSE06-D3(BJ)": 11.4, "rev-vdW-DF2": 11.5, "RPBE": null}, "spread_in_decades": 0.1}]}]}, "notes": ["HSE06-D3(BJ)'s exact exchange is on VASP's coarser grid (PRECFOCK = Fast). "], "states": {"about": "All of these are r²SCAN+rVV10's, unless a key names another method. An atom's number is its place in the cell, and a bonded neighbour is any atom within about 1.3 times the sum of the covalent radii, which at a saddle can be a mere contact. Energies count from the surface before the step, with any arriving gas far away. An imaginary wavenumber is from DFT's curvature along a direction that the optimiser's model gave, so its size is roughly a lower limit. A slab's gap and edges are those of the whole thin slab at its k-points, surface states and underside included, so they aren't the material's own. Those points omit Γ, so they can overstate even the slab's gap, and serve only to compare states. Where a molecule has no bound empty level, its LUMO is a state of its box. The dipole is the whole cell's, and is positive where its positive end is on top. Bader's charges are from VASP's smooth valence density, in basins that critic2 found, and in tests lay up to 0.23 e from those of our DFT code (about 6% of Si's, and 10% of H's). ", "in_order": [{"state": "the surface before the step", "is": "a minimum", "bonded_neighbours_Å": {"P2": "Ga5 2.31, Ga4 2.31, Ga14 2.37", "Ga5": "P2 2.31, P3 2.31, P17 2.32"}, "bader_charges_e": {"P2": -0.77, "Ga5": 0.8}, "gap_eV": {"r²SCAN+rVV10": 1.87, "HSE06-D3(BJ)": 2.34}, "band_edges_from_the_vacuum_eV": {"r²SCAN+rVV10": {"highest_filled": -5.79, "lowest_empty": -3.92}, "HSE06-D3(BJ)": {"highest_filled": -6.03, "lowest_empty": -3.69}}, "dipole_e_Å": -0.24}, {"state": "the arriving gas", "is": "a molecule of GaCl₃", "lengths_Å": {"Ga73–Cl74": 2.1}, "bonded_neighbours_Å": {"Ga73": "Cl75 2.10, Cl76 2.10, Cl74 2.10", "Cl74": "Ga73 2.10"}, "bader_charges_e": {"Ga73": 1.57, "Cl74": -0.53}, "homo_lumo_gap_eV": {"r²SCAN+rVV10": 5.63, "HSE06-D3(BJ)": 6.59}}, {"state": "the path's start", "is": "a minimum", "energy_eV": -2.49, "lengths_Å": {"Ga73–P2": 2.33, "Cl74–Ga5": 4.78, "Ga73–Cl74": 2.14}, "bonded_neighbours_Å": {"P2": "Ga73 2.33, Ga5 2.36, Ga4 2.36, Ga14 2.41", "Ga5": "P3 2.28, P17 2.29, P2 2.36", "Ga73": "Cl74 2.14, Cl76 2.26, Cl75 2.27, P2 2.33", "Cl74": "Ga73 2.14"}, "bader_charges_e": {"P2": -0.87, "Ga5": 0.82, "Ga73": 1.41, "Cl74": -0.56, "sum over the atoms from the gas": -0.33}, "gap_eV": {"r²SCAN+rVV10": 1.89, "HSE06-D3(BJ)": 2.38}, "dipole_e_Å": -0.57, "other_bonds_since_the_reactants": "Ga10–Cl76 and Ga11–Cl75 formed"}, {"state": "the saddle", "is": "a saddle", "energy_eV": -1.67, "lengths_Å": {"Ga73–P2": 2.26, "Cl74–Ga5": 2.22, "Ga73–Cl74": 3.34}, "angles_deg": {"Cl74–Ga73–P2": 71, "Ga73–Cl74–Ga5": 74}, "bonded_neighbours_Å": {"P2": "Ga73 2.26, Ga4 2.35, Ga14 2.36, Ga5 2.43", "Ga5": "Cl74 2.22, P3 2.32, P17 2.34, P2 2.43", "Ga73": "Cl76 2.11, Cl75 2.21, P2 2.26", "Cl74": "Ga5 2.22"}, "bader_charges_e": {"P2": -0.82, "Ga5": 1.03, "Ga73": 1.29, "Cl74": -0.62, "sum over the atoms from the gas": -0.42}, "gap_eV": {"r²SCAN+rVV10": 1.9, "HSE06-D3(BJ)": 2.38}, "dipole_e_Å": -0.52, "other_bonds_since_the_reactants": "Ga11–Cl75 formed"}, {"state": "the path's end", "is": "a minimum", "energy_eV": -1.86, "lengths_Å": {"Ga73–P2": 2.24, "Cl74–Ga5": 2.18, "Ga73–Cl74": 4.57}, "bonded_neighbours_Å": {"P2": "Ga73 2.24, Ga4 2.36, Ga14 2.42, Ga5 2.47", "Ga5": "Cl74 2.18, P3 2.32, P17 2.35, P2 2.47", "Ga73": "Cl76 2.17, Cl75 2.18, P2 2.24", "Cl74": "Ga5 2.18"}, "bader_charges_e": {"P2": -0.79, "Ga5": 1.05, "Ga73": 1.23, "Cl74": -0.61, "sum over the atoms from the gas": -0.48}, "gap_eV": {"r²SCAN+rVV10": 1.95, "HSE06-D3(BJ)": 2.44}, "dipole_e_Å": -0.31, "other_bonds_since_the_reactants": "Ga10–Cl76 and Ga11–Cl75 formed"}]}, "structures": {"about": "Positions in Å of the reacting groups and the atoms that hold them, with the vacuum along +z. The slab is periodic in its plane, so two bonded atoms may be printed a cell apart. The minima and saddles are r²SCAN+rVV10's.", "the path's start": "P2 3.84 1.29 14.90; P3 7.73 1.13 15.19; Ga4 1.76 2.35 14.56; Ga5 5.92 2.36 14.56; Ga10 1.96 -3.05 14.79; Ga11 5.73 -3.05 14.79; Ga14 3.84 -0.14 12.96; P17 5.77 4.05 13.01; Ga73 3.85 -0.15 16.74; Cl74 3.86 0.88 18.61; Cl75 5.64 -1.53 16.74; Cl76 2.05 -1.52 16.75", "the saddle": "P2 3.88 1.34 14.75; P3 7.73 1.10 15.16; Ga4 1.76 2.35 14.54; Ga5 5.95 2.58 14.91; Ga10 1.91 -3.19 14.57; Ga11 5.73 -3.05 14.73; Ga14 3.86 -0.17 12.93; P17 5.79 4.04 13.08; Ga73 4.12 0.28 16.72; Cl74 5.52 3.31 16.96; Cl75 5.54 -1.41 16.85; Cl76 3.01 0.47 18.50", "the path's end": "P2 3.86 1.38 14.83; P3 7.73 1.10 15.18; Ga4 1.73 2.34 14.54; Ga5 5.99 2.62 14.97; Ga10 1.92 -3.11 14.67; Ga11 5.75 -3.09 14.71; Ga14 3.86 -0.12 12.92; P17 5.78 4.00 13.07; Ga73 3.78 -0.39 16.21; Cl74 5.70 3.72 16.83; Cl75 5.56 -1.44 16.87; Cl76 2.03 -1.47 16.89"}, "run_times": ["relaxations with the learned potential PET-MAD and D3(BJ) (72 atoms): 32 s on 8 vCPUs (AMD EPYC).", "search for the step's paths with the learned potential PET-MAD and D3(BJ) (76 atoms): 1,422 s on 16 vCPUs (Intel Xeon).", "r²SCAN+rVV10 relaxation in VASP, with the learned potential PET-MAD choosing the steps, 2 runs (72 to 76 atoms): 681 to 1,132 s each on 32 vCPUs (AMD EPYC).", "r²SCAN+rVV10 single point in VASP, after a rough start in RPBE, 5 runs (72 to 76 atoms): 442 to 751 s each on 32 vCPUs (AMD EPYC, Intel Xeon).", "r²SCAN+rVV10 relaxation of a molecule in VASP, with the learned potential PET-MAD choosing the steps (4 atoms): 259 s on 8 vCPUs (AMD EPYC).", "r²SCAN+rVV10 single point of a molecule in VASP, after a rough start in RPBE (4 atoms): 207 s on 8 vCPUs (AMD EPYC).", "r²SCAN+rVV10 search for saddles and their ends in VASP, with the learned potential PET-MAD choosing the steps (76 atoms): 8,529 s on 32 vCPUs (Intel Xeon).", "rev-vdW-DF2 single point of a molecule in VASP, after a rough start in RPBE (4 atoms): 100 s on 8 vCPUs (AMD EPYC).", "RPBE single point of a molecule in VASP, after a rough start in RPBE (4 atoms): 39 s on 8 vCPUs (AMD EPYC).", "HSE06-D3(BJ) single point of a molecule in VASP, after a rough start in RPBE (4 atoms): 54 s on 8 vCPUs (AMD EPYC).", "rev-vdW-DF2 single point in VASP, after a rough start in RPBE, 4 runs (72 to 76 atoms): 192 to 367 s each on 32 vCPUs (AMD EPYC, Intel Xeon).", "RPBE single point in VASP, after a rough start in RPBE, 4 runs (72 to 76 atoms): 165 to 278 s each on 32 vCPUs (AMD EPYC, Intel Xeon).", "HSE06-D3(BJ) single point in VASP, after a rough start in RPBE, 4 runs (72 to 76 atoms): 1,568 to 2,357 s each on 32 vCPUs (AMD EPYC).", "r²SCAN+rVV10 force constants by finite differences in VASP, 4 runs (72 to 76 atoms): 8,901 to 11,164 s each on 32 vCPUs (AMD EPYC, Intel Xeon).", "r²SCAN+rVV10 force constants by finite differences in VASP (4 atoms): 1,477 s on 8 vCPUs (AMD EPYC)."]}